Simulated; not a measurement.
{"material": "amorphous SiO₂/largely crystalline HfO₂ with an oxide layer of 50% Ba and 50% Ga", "family": "dipole layers between amorphous silica and largely crystalline hafnia", "design": {"dopant": "Ga", "codopant": "Ba", "share": 50}, "added_cations_1e14_per_cm2": {"Ba": 3.63, "Ga": 3.63}, "method": "Learned potentials made this structure. NEP89 quenched the two films, and PET-MAD relaxed them, and then, with every mass set to 25 u, melted the middle of the stack at 5000 K, held it at 3200 K for 4.5 ps, cooled it to 1400 K in 9 ps and then to 100 K, and relaxed it. r²SCAN at 500 eV (PAW, Γ point, dipole correction) then relaxed it for up to 12 steps, towards 0.12 eV/Å. Atoms tagged 0 stayed where the potentials put them, and those tagged 2 moved as one body. The undoped stacks' and crystalline oxides' values were calculated beforehand in the DFT code, with the same PAW files. A threshold shift is the vacuum step of a blank, which is the same stack with a layer of HfO₂, less this stack's.", "check_against_measurements": "This method missed its check: for six elements, differences between mean shifts were 0.32 V off, where 0.25 was allowed and predicting no change gives 0.44. That supports a large change's direction, and not its size. The other quantities are unchecked. No measured shift was compared for Ba. No measured shift was compared for Ga.", "limits": "There is no silicon channel, gate metal or fixed charge, and the layer was put at the interface by hand. The potentials have no explicit long-range electrostatics. PET-MAD's energies favour large dipoles more than r²SCAN's do, so it probably exaggerates differences between layers. The slab's free faces can set its gap. The melt's height is fixed by an assumed volume for each oxide, which the added thickness mostly repeats.", "note": "This is one small glass. Its step scatters from glass to glass by 0.6 to 1.2 V, depending on the layer, so only the mean of many is a prediction. A state's shares are as the DFT code divides it among the atoms, and another division would give other shares.", "zero_of_the_shifts": "The blank only adds HfO₂ to HfO₂, which should shift nothing, yet its vacuum step lies 0.26 ± 0.05 V from that of the stack with no layer, for an unknown cause. So the zero of these shifts is unsure by about that much, and those from the blank were mostly more negative than the measured ones.", "threshold_shift_of_all_cells_V": {"mean": -0.695, "standard_error": 0.082, "cells": 128, "mean_from_the_stack_with_no_layer": -0.43}, "r2SCAN": {"vacuum_step_hafnia_less_silica_eV": -2.507, "slab_gap_eV": 3.139, "highest_filled_state_shares": {"Si": 0.04, "O": 0.94, "Hf": 0.0, "Ga": 0.0, "Ba": 0.01}, "lowest_empty_state_shares": {"Si": 0.0, "O": 0.4, "Hf": 0.58, "Ga": 0.0, "Ba": 0.01}, "threshold_shift_V": 0.59, "largest_force_left_eV_per_angstrom": 0.098, "dopants": {"Ba": {"effective_coordination_number": 5.73, "oxygen_bond_angstrom": 2.719, "share_of_its_oxygens_on_Si": 0.67, "share_of_its_oxygens_on_Hf": 0.38}, "Ga": {"effective_coordination_number": 4.15, "oxygen_bond_angstrom": 1.882, "share_of_its_oxygens_on_Si": 0.6, "share_of_its_oxygens_on_Hf": 0.4}}, "Si_O_Si_bridges": 41, "oxygens_on_one_Si": 15, "O_O_bonds": 0}, "structure_from_the_learned_potentials": {"cell_angstrom": [10.5, 10.5, 29.0], "elements": "Si Si O O Si O Si O O O O O Si O O O Si O O O O Si O O Si O O O O O Si O O O O O O Si O O Si O O O Si O O O O O O Si O Si O O O Si O Si Si O Si Si Si Si Si O Si O Si O O O O Hf O Hf O O Hf O O Hf Hf Hf O Hf Hf O Hf O O O O O O O O Hf Hf O O O Hf Hf O Hf O O O O O Hf O O Hf Hf O O O Hf O O O O O Hf O O O Hf Hf O O O O Hf Hf Hf O O O O O Ga O O Ga O Ba O O O Ga Ba O Ba O Ga O Ba", "tags": "111011001010100101001111001110011000111011100111001000000111101000000110222122221111121121111222212122212212221121122211112111211122212211212121111111111111111111", "positions_angstrom": [[9.23, 6.822, 12.402], [2.979, 4.181, 13.2], [9.742, 7.812, 9.767], [8.092, 8.083, 7.713], [0.18, 2.759, 9.082], [8.055, 6.417, 11.366], [3.524, 4.917, 7.738], [3.116, 3.634, 6.794], [1.689, 9.014, 10.118], [4.098, 6.416, 5.246], [3.794, 2.936, 11.268], [0.769, 2.7, 5.817], [1.32, 9.016, 16.274], [2.774, 8.664, 6.216], [2.64, 6.227, 7.379], [7.51, 1.466, 9.792], [5.498, 5.743, 5.878], [0.342, 4.233, 9.86], [1.29, 6.825, 5.29], [4.812, 10.078, 5.81], [4.362, 8.835, 10.422], [0.806, 5.034, 11.159], [10.155, 5.457, 12.263], [3.132, 0.604, 10.57], [6.309, 0.128, 6.004], [5.06, 5.32, 7.385], [1.571, 9.015, 17.958], [1.42, 6.468, 10.691], [3.4, 4.756, 9.316], [6.863, 2.955, 7.448], [2.055, 2.389, 6.773], [5.075, 1.946, 9.133], [2.7, 9.114, 15.469], [10.346, 6.828, 7.632], [1.585, 2.335, 8.332], [8.13, 5.674, 8.726], [8.019, 1.098, 12.446], [7.086, 0.672, 11.172], [5.567, 1.081, 11.571], [6.619, 6.899, 5.822], [8.126, 1.95, 13.892], [10.353, 1.706, 10.203], [5.497, 7.778, 16.157], [3.594, 10.123, 8.245], [2.75, 7.057, 5.985], [6.283, 4.64, 10.48], [6.219, 7.239, 9.886], [6.988, 9.579, 10.874], [6.418, 1.572, 5.245], [9.166, 7.465, 5.391], [1.67, 4.111, 12.194], [3.431, 10.082, 6.639], [10.021, 4.987, 5.88], [7.791, 7.989, 6.105], [2.642, 0.963, 6.275], [6.151, 4.342, 5.271], [6.517, 0.387, 7.59], [0.62, 7.885, 10.615], [8.698, 6.907, 13.908], [3.178, 9.682, 9.774], [4.403, 1.646, 10.596], [9.66, 3.036, 7.8], [7.14, 5.923, 10.084], [9.029, 7.041, 8.552], [10.364, 6.546, 6.021], [6.956, 3.012, 5.814], [6.589, 1.735, 8.475], [8.534, 3.008, 5.418], [9.867, 3.431, 6.226], [2.594, 5.018, 14.605], [5.833, 8.386, 11.019], [7.341, 9.453, 5.552], [6.005, 7.399, 23.749], [8.397, 9.148, 21.741], [3.197, 0.398, 23.696], [5.471, 3.946, 18.249], [5.676, 2.149, 21.938], [9.814, 0.395, 22.227], [6.004, 0.4, 23.749], [3.148, 9.15, 21.739], [0.28, 7.302, 18.399], [9.529, 5.563, 18.0], [1.77, 0.587, 19.356], [3.007, 2.159, 19.727], [0.4, 3.971, 18.315], [7.148, 9.148, 23.326], [1.74, 7.46, 19.893], [8.225, 2.187, 19.559], [4.563, 7.399, 22.222], [1.615, 3.292, 16.832], [2.925, 9.133, 19.614], [9.584, 2.607, 13.916], [0.395, 10.363, 16.208], [5.676, 5.648, 21.937], [3.147, 2.15, 21.74], [0.755, 0.396, 23.752], [3.147, 5.652, 21.74], [3.117, 2.723, 13.969], [8.445, 3.9, 23.701], [8.128, 5.6, 19.552], [1.9, 5.646, 23.327], [6.004, 3.9, 23.75], [0.425, 9.148, 21.939], [4.264, 0.324, 20.103], [7.15, 5.648, 23.327], [1.9, 2.147, 23.327], [1.773, 3.768, 19.738], [7.149, 2.148, 23.327], [0.755, 3.897, 23.755], [3.196, 3.899, 23.695], [7.01, 7.349, 19.777], [4.278, 7.461, 19.991], [8.397, 2.15, 21.742], [5.597, 7.34, 18.229], [4.21, 9.219, 18.046], [3.197, 7.399, 23.698], [9.812, 7.396, 22.227], [4.564, 3.9, 22.223], [6.752, 9.192, 18.081], [9.541, 3.901, 20.044], [7.009, 3.826, 19.698], [2.925, 5.696, 19.621], [0.425, 5.647, 21.94], [6.751, 5.632, 17.931], [7.765, 0.884, 15.112], [9.515, 7.324, 20.04], [0.424, 2.147, 21.942], [5.561, 0.441, 18.373], [4.291, 2.121, 18.276], [9.536, 0.376, 20.036], [0.756, 7.397, 23.752], [1.901, 9.146, 23.326], [9.813, 3.896, 22.228], [4.248, 5.672, 18.111], [8.446, 7.399, 23.702], [8.446, 0.397, 23.7], [7.03, 0.52, 19.8], [8.076, 9.139, 19.65], [4.564, 0.4, 22.224], [0.122, 0.304, 18.224], [5.675, 9.15, 21.936], [9.452, 9.099, 18.152], [8.397, 5.651, 21.742], [4.296, 3.965, 20.06], [9.762, 2.15, 18.1], [6.239, 2.015, 15.762], [5.254, 0.402, 16.244], [6.905, 3.017, 14.289], [4.485, 4.541, 10.723], [4.914, 3.527, 16.226], [0.862, 1.331, 12.314], [5.75, 7.886, 12.519], [6.794, 2.156, 17.712], [1.516, 5.713, 18.134], [3.09, 3.51, 15.708], [8.269, 8.976, 15.587], [10.338, 8.054, 12.088], [5.965, 5.976, 14.038], [0.404, 7.672, 16.229], [4.397, 9.246, 16.092], [4.101, 5.114, 12.473], [10.425, 4.919, 14.84]]}, "structure_after_r2SCAN": {"cell_angstrom": [10.5, 10.5, 29.0], "elements": "Si Si O O Si O Si O O O O O Si O O O Si O O O O Si O O Si O O O O O Si O O O O O O Si O O Si O O O Si O O O O O O Si O Si O O O Si O Si Si O Si Si Si Si Si O Si O Si O O O O Hf O Hf O O Hf O O Hf Hf Hf O Hf Hf O Hf O O O O O O O O Hf Hf O O O Hf Hf O Hf O O O O O Hf O O Hf Hf O O O Hf O O O O O Hf O O O Hf Hf O O O O Hf Hf Hf O O O O O Ga O O Ga O Ba O O O Ga Ba O Ba O Ga O Ba", "tags": "111011001010100101001111001110011000111011100111001000000111101000000110222122221111121121111222212122212212221121122211112111211122212211212121111111111111111111", "positions_angstrom": [[9.308, 6.701, 12.257], [3.152, 3.844, 12.839], [9.788, 7.804, 9.755], [8.092, 8.083, 7.713], [0.192, 2.79, 9.054], [8.05, 6.426, 11.294], [3.524, 4.917, 7.738], [3.116, 3.634, 6.794], [1.725, 9.064, 10.155], [4.098, 6.416, 5.246], [3.986, 2.936, 11.37], [0.769, 2.7, 5.817], [1.437, 8.9, 15.381], [2.774, 8.664, 6.216], [2.64, 6.227, 7.379], [7.584, 1.434, 9.716], [5.498, 5.743, 5.878], [0.431, 4.33, 9.62], [1.29, 6.825, 5.29], [4.812, 10.078, 5.81], [4.39, 8.838, 10.459], [0.946, 5.005, 10.953], [10.211, 5.372, 11.976], [3.236, 0.616, 10.593], [6.309, 0.128, 6.004], [5.06, 5.32, 7.385], [1.669, 8.942, 17.062], [1.543, 6.491, 10.611], [3.398, 4.686, 9.31], [6.863, 2.955, 7.448], [2.055, 2.389, 6.773], [5.12, 1.976, 9.199], [2.82, 8.997, 14.574], [10.346, 6.828, 7.632], [1.585, 2.335, 8.332], [8.13, 5.674, 8.726], [8.279, 0.828, 12.232], [7.22, 0.544, 11.026], [5.73, 0.98, 11.558], [6.619, 6.899, 5.822], [8.405, 1.902, 13.521], [10.366, 1.816, 10.237], [5.567, 7.624, 15.418], [3.594, 10.123, 8.245], [2.75, 7.057, 5.985], [6.391, 4.514, 10.445], [6.076, 7.083, 9.97], [7.05, 9.473, 10.664], [6.418, 1.572, 5.245], [9.166, 7.465, 5.391], [1.755, 4.013, 11.951], [3.431, 10.082, 6.639], [10.021, 4.987, 5.88], [7.791, 7.989, 6.105], [2.642, 0.963, 6.275], [6.151, 4.342, 5.271], [6.517, 0.387, 7.59], [0.688, 7.869, 10.578], [8.782, 6.643, 13.753], [3.228, 9.695, 9.78], [4.531, 1.608, 10.67], [9.66, 3.036, 7.8], [7.146, 5.862, 10.052], [9.029, 7.041, 8.552], [10.364, 6.546, 6.021], [6.956, 3.012, 5.814], [6.589, 1.735, 8.475], [8.534, 3.008, 5.418], [9.867, 3.431, 6.226], [2.754, 4.586, 14.351], [5.866, 8.36, 11.016], [7.341, 9.453, 5.552], [6.045, 7.275, 22.871], [8.437, 9.024, 20.864], [3.237, 0.274, 22.819], [5.597, 3.822, 17.51], [5.716, 2.024, 21.06], [9.854, 0.27, 21.349], [6.044, 0.275, 22.872], [3.188, 9.025, 20.862], [0.371, 7.177, 17.486], [9.626, 5.426, 17.199], [1.801, 0.416, 18.566], [2.986, 2.078, 18.757], [0.465, 3.817, 17.695], [7.188, 9.024, 22.449], [1.805, 7.327, 18.954], [8.266, 2.021, 18.699], [4.603, 7.274, 21.345], [2.03, 2.689, 16.752], [2.973, 9.046, 18.735], [9.843, 2.566, 13.571], [0.542, 10.262, 15.275], [5.716, 5.524, 21.059], [3.187, 2.025, 20.862], [0.795, 0.271, 22.875], [3.187, 5.527, 20.862], [3.135, 2.326, 13.613], [8.485, 3.775, 22.823], [8.198, 5.506, 18.699], [1.94, 5.521, 22.45], [6.044, 3.775, 22.873], [0.465, 9.023, 21.062], [4.3, 0.189, 19.237], [7.19, 5.523, 22.45], [1.94, 2.022, 22.45], [1.796, 3.756, 19.15], [7.189, 2.023, 22.45], [0.795, 3.772, 22.878], [3.235, 3.774, 22.818], [7.084, 7.224, 18.951], [4.33, 7.342, 19.146], [8.437, 2.025, 20.865], [5.654, 7.215, 17.44], [4.286, 9.089, 17.194], [3.237, 7.274, 22.821], [9.852, 7.272, 21.35], [4.604, 3.775, 21.345], [6.843, 9.053, 17.26], [9.592, 3.768, 19.224], [7.102, 3.735, 18.926], [2.983, 5.573, 18.755], [0.465, 5.522, 21.063], [6.844, 5.505, 17.086], [8.045, 0.946, 14.814], [9.592, 7.228, 19.157], [0.464, 2.022, 21.065], [5.64, 0.27, 17.597], [4.443, 1.967, 17.473], [9.599, 0.254, 19.134], [0.796, 7.272, 22.874], [1.941, 9.021, 22.449], [9.852, 3.772, 21.35], [4.345, 5.53, 17.287], [8.486, 7.274, 22.824], [8.486, 0.273, 22.822], [7.093, 0.345, 19.024], [8.203, 9.01, 18.769], [4.604, 0.276, 21.347], [0.221, 0.209, 17.296], [5.715, 9.025, 21.059], [9.568, 8.991, 17.251], [8.437, 5.526, 20.865], [4.334, 3.827, 19.194], [9.842, 2.064, 17.27], [6.376, 1.89, 15.095], [5.41, 0.237, 15.432], [7.116, 2.92, 13.672], [4.594, 4.568, 10.608], [5.129, 3.349, 15.509], [0.982, 1.057, 12.219], [5.923, 8.046, 12.576], [6.907, 2.012, 17.049], [1.587, 5.491, 17.235], [3.241, 3.071, 15.332], [7.972, 8.933, 14.673], [10.395, 7.977, 12.058], [6.165, 5.626, 13.751], [0.589, 7.518, 15.387], [4.512, 9.1, 15.198], [4.141, 5.09, 12.327], [10.689, 4.85, 14.454]]}, "run_times": ["melt and quench of 2 cells with the learned potential PET-MAD, 64 runs (162 atoms): 2,363 to 5,085 s each on 4 vCPUs (AMD EPYC, Intel Xeon).", "r²SCAN relaxation, 128 runs (162 atoms): 105 to 721 s each on 16 vCPUs (AMD EPYC, Intel Xeon).", "HSE06 single point, 4 runs (162 atoms): 420 to 1,134 s each on 16 vCPUs (AMD EPYC, Intel Xeon)."]}